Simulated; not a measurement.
{"material": "GaN with In on 16.7% of the cation sites, as a (0001) film at +1% biaxial strain", "series": ["GaN with 8 X on cation sites, in a cell of 48 formula units, as a film at +1% strain: the element X changes", "GaN with n In on cation sites, in a cell of 48 formula units, as a film at +1% strain: the number n changes", "GaN with 8 In on cation sites, in a cell of 48 formula units, as a film: the strain changes"], "method": "Plane-wave PAW DFT in our DFT code, with static nuclei, in a neutral periodic cell of 48 formula units, Ga40In8N48. Structures were searched with the learned potential PET-MAD, which also proposed the steps, and relaxed on r²SCAN+rVV10's forces at the k-point (¼, ¼, ¼). Values in r²SCAN, PBEsol and LDA are each relaxed again in that functional, on its own lattice, and HSE06's are single points on the r²SCAN+rVV10 structures. Energies, gaps and charges are taken on four k-points that include Γ, after a search for lower electronic states, which also tries spin in the main method, and in the others if the gap is narrow. A gap is between the last filled and the first empty level there, a defect's included. The smooth cutoff is centred at 570 eV, or 510 eV in HSE06. The film is a bulk cell with no surfaces, whose plane is held at this strain from the same composition's stress-free wurtzite phase (positive is tensile). Its height is free. The cations are in one fixed quasi-random arrangement. Coordinations are Hoppe's effective ones, with their weighted bond lengths. The dopants' and vacancies' sites aren't searched again in the reversed state, so it can differ in energy. Uniform reversal is a climbing elastic band on which the columns of atoms along c are held in step. The atoms are otherwise free. A barrier is its top over the starting state. That top wasn't tested for a second unstable direction, so a lower way may lie beside it. The polarisation is half the charge that a reversal moves along c, by Berry phases. Those phases, and the images' and the reversed state's energies, are at (¼, ¼, ¼). The steepest slope is the field along c at which the band's own path would run downhill throughout. Nothing is relaxed in a field, so it only estimates the intrinsic coercive field. Real films switch by nuclei and moving walls, at lower fields. The free path holds no atoms, and its barrier depends on the cell's size. It was searched with PET-MAD, on which its way between the saddles rests. The other methods have only the saddle that is highest in the main one.", "known_errors": ["The checks against measurements give mean differences, for r²SCAN+rVV10 unless another method is named. Our marks were set beforehand. A value's is in brackets, and changes between compositions or stresses have to be within 50% of their size, with 80% going the right way.", "The polarisation, against the remanent one of AlScN, AlBN, AlYN, AlGdN, GaScN and ZnMgO films: 7% off on 15 values (mark 10%); the changes are 37% off; 6 of 6 go the right way. This met our marks.", "The steepest slope of a uniform reversal's energy against its polarisation, in stress-free cells, against alloy films' coercive fields: 4.0 times as large on 9 values (mark 50%). This missed our marks. In clamped AlScN it's 6 times. Films switch by nuclei and moving walls.", "That slope's relative changes, against those of coercive fields: the changes are 39% off; 12 of 14 go the right way. This met our marks.", "Barriers have no measured values. Other dopants weren't checked, nor the effects of vacancies.", "VASP's r²SCAN+rVV10 differs by 1% on 6 barriers (of 228 meV per formula unit on average).", "In undoped crystals, on 24 barriers (of 409 meV per formula unit on average), the differences from the RPA are 3% for r²SCAN+rVV10, 4% for r²SCAN, 8% for PBEsol, 4% for LDA and 2% for HSE06.", "The free path is searched twice, the second time harder, and the lower sound one is kept. ", "Our DFT code warns that the Berry phases' mesh is coarse, but 2×2×4 k-points changed 7 polarisations by 0.2% at most.", "Another quasi-random arrangement of the dopants changed 12 uniform barriers by 4% on average, and 19 meV per formula unit at most."], "starting_state": {"r²SCAN+rVV10": {"a_A": 3.269, "c_A": 5.231, "c_over_a": 1.6, "mean_u": 0.38, "least_and_most_buckling_of_a_column_A": [0.46, 0.69], "volume_per_cation_site_A3": 24.2, "by_element": {"Ga": {"coordination": 4.0, "bond_A": 1.962, "bader_charge_e": 1.66}, "In": {"coordination": 4.0, "bond_A": 2.13, "bader_charge_e": 1.57}, "N": {"coordination": 3.9, "bond_A": 1.98, "bader_charge_e": -1.64}}, "mean_stress_in_the_plane_GPa": 3.9}, "gap_eV": {"r²SCAN+rVV10": 1.72, "HSE06": 2.56}}, "uniform_reversal": {"by the layered hexagonal structure": {"motion": "Each buckled layer flattens, and buckles the other way.", "barrier_meV_per_formula_unit": {"r²SCAN+rVV10": 503.8, "r²SCAN": 498.4, "PBEsol": 481.8, "LDA": 505.6, "HSE06": 506.8}, "polarisation_uC_per_cm2": {"r²SCAN+rVV10": 124.9, "r²SCAN": 124.3, "PBEsol": 124.7, "LDA": 127.3}, "steepest_slope_as_a_field_there_and_back_MV_per_cm": {"r²SCAN+rVV10": [40.5, 40.3], "r²SCAN": [40.5, 40.4], "PBEsol": [38.9, 38.8], "LDA": [41.0, 40.9]}, "reversed_state's_energy_meV_per_formula_unit": {"r²SCAN+rVV10": 0.1, "r²SCAN": 0.1, "PBEsol": 0.1, "LDA": 0.1}, "r²SCAN+rVV10": {"anions'_mean_travel_against_the_cations_A": 1.256, "effective_charge_of_an_anion_over_that_travel_e": -3.01, "images": {"charge_switched_uC_per_cm2": [0.0, 3.3, 13.1, 32.0, 58.4, 90.3, 124.8, 159.5, 191.4, 218.0, 236.8, 246.6, 249.8], "energy_meV_per_formula_unit": [0.0, 5.9, 37.5, 131.5, 291.1, 443.8, 504.8, 443.2, 290.9, 130.0, 37.3, 6.1, 0.1], "largest_force_left_eV_per_A": 0.05}}, "top": {"r²SCAN+rVV10": {"a_A": 3.269, "c_A": 5.05, "c_over_a": 1.545, "mean_u": 0.4999, "least_and_most_buckling_of_a_column_A": [0.0, 0.0], "volume_per_cation_site_A3": 23.36, "by_element": {"Ga": {"coordination": 3.1, "bond_A": 1.868, "bader_charge_e": 1.69}, "In": {"coordination": 3.7, "bond_A": 2.085, "bader_charge_e": 1.65}, "N": {"coordination": 3.0, "bond_A": 1.885, "bader_charge_e": -1.68}}, "mean_stress_in_the_plane_GPa": -12.6}, "gap_eV": {"r²SCAN+rVV10": 1.83, "HSE06": 2.66}}}}, "lowest_free_path_found": {"search": "PET-MAD relaxed 10 paths, towards 1 reversed state. The one that was kept, by its r²SCAN+rVV10 top, began as the route by the layered hexagonal structure, taken by single columns. It has 20 high summits in PET-MAD, of which r²SCAN+rVV10 refined 1.", "barrier_meV_per_formula_unit": {"r²SCAN+rVV10": 113.3, "r²SCAN": 107.3, "PBEsol": 105.9, "LDA": 113.3, "HSE06": 105.9}, "r²SCAN+rVV10": {"barrier_eV_per_cell": 5.44, "barrier_over_the_lowest_uniform_one": 0.22, "columns_at_the_top": {"under a fifth of the way": 7, "on their way": 1, "over four fifths of the way": 16}}, "top": {"r²SCAN+rVV10": {"a_A": 3.269, "c_A": 5.31, "c_over_a": 1.624, "mean_u": 0.5445, "least_and_most_buckling_of_a_column_A": [-0.71, 0.72], "volume_per_cation_site_A3": 24.57, "by_element": {"Ga": {"coordination": 3.9, "bond_A": 1.953, "bader_charge_e": 1.66}, "In": {"coordination": 3.9, "bond_A": 2.126, "bader_charge_e": 1.57}, "N": {"coordination": 3.8, "bond_A": 1.971, "bader_charge_e": -1.65}}, "mean_stress_in_the_plane_GPa": 1.7}, "gap_eV": {"r²SCAN+rVV10": 1.65, "HSE06": 2.49}}}, "changes": {"from": "GaN with In on 16.7% of the cation sites, as a (0001) film at 0% biaxial strain", "the barrier to uniform reversal by the layered hexagonal structure, in meV per formula unit": {"r²SCAN+rVV10": -48.5, "r²SCAN": -43.7, "PBEsol": -45.3, "LDA": -48.9, "HSE06": -44.6, "methods_agree_on_the_sign": "yes"}, "the barrier on the lowest free path found, in meV per formula unit": {"r²SCAN+rVV10": -6.4, "r²SCAN": -5.8, "PBEsol": -5.9, "LDA": -6.5, "HSE06": -5.6, "methods_agree_on_the_sign": "yes"}, "the polarisation that reverses by the layered hexagonal structure, in μC/cm²": {"r²SCAN+rVV10": -3.9, "r²SCAN": -3.8, "PBEsol": -3.9, "LDA": -4.0, "methods_agree_on_the_sign": "yes"}}, "r²SCAN+rVV10_structure_at_the_top_by_the_layered_hexagonal_structure": {"cell_A": [[9.806, 0.0, 0.0], [0.0, 11.323, 0.0], [0.0, 0.0, 10.099]], "fractional_positions": {"Ga": "0.0010 0.0024 0.9695; 0.1651 0.2486 0.9676; 0.0011 0.1636 0.2211; 0.1649 0.4115 0.2197; 0.9951 0.9999 0.4708; 0.1601 0.2479 0.4716; 0.9962 0.1675 0.7200; 0.1589 0.4102 0.7183; 0.0035 0.4994 0.9666; 0.1633 0.7533 0.9675; 0.0039 0.6714 0.2142; 0.1650 0.9216 0.2087; 0.9960 0.5012 0.4736; 0.1601 0.7512 0.4699; 0.9970 0.6662 0.7272; 0.1607 0.9218 0.7289; 0.3305 0.0024 0.9672; 0.4976 0.2507 0.9659; 0.3303 0.1695 0.2188; 0.4978 0.4056 0.2177; 0.5047 0.2464 0.4746; 0.3293 0.1633 0.7202; 0.3304 0.4969 0.9655; 0.4983 0.7494 0.9668; 0.4980 0.9266 0.2202; 0.5062 0.7527 0.4735; 0.5029 0.9200 0.7195; 0.8356 0.2533 0.9721; 0.6665 0.1639 0.2222; 0.6724 0.0001 0.4733; 0.8336 0.2489 0.4706; 0.6718 0.1638 0.7197; 0.8367 0.4173 0.7241; 0.6662 0.5004 0.9708; 0.8365 0.7468 0.9707; 0.8373 0.9190 0.2242; 0.6721 0.5002 0.4686; 0.8371 0.7499 0.4728; 0.6747 0.6703 0.7222; 0.8366 0.9155 0.7183", "In": "0.3308 0.0000 0.4706; 0.5059 0.4127 0.7211; 0.3300 0.6642 0.2175; 0.3315 0.4958 0.4710; 0.3301 0.6718 0.7199; 0.6682 0.9996 0.9692; 0.8375 0.4153 0.2176; 0.6688 0.6702 0.2194", "N": "0.0006 0.0024 0.2161; 0.1625 0.2476 0.2081; 0.9990 0.1635 0.4790; 0.1480 0.4085 0.4667; 0.9966 0.0032 0.7241; 0.1646 0.2461 0.7310; 0.9965 0.1679 0.9620; 0.1671 0.4147 0.9714; 0.0150 0.5100 0.2148; 0.1575 0.7600 0.1913; 0.0025 0.6639 0.4813; 0.1504 0.9110 0.4652; 0.0002 0.4994 0.7254; 0.1515 0.7600 0.7460; 0.9979 0.6638 0.9600; 0.1668 0.9222 0.9722; 0.3312 0.0041 0.2262; 0.5002 0.2432 0.2192; 0.3313 0.1822 0.4656; 0.5180 0.4101 0.4795; 0.3296 0.9980 0.7116; 0.5004 0.2313 0.7211; 0.3329 0.1667 0.9734; 0.4959 0.4167 0.9589; 0.3341 0.4835 0.2329; 0.4971 0.7676 0.2220; 0.3320 0.6815 0.4692; 0.5146 0.9152 0.4873; 0.3192 0.4924 0.7041; 0.5147 0.7546 0.7183; 0.3325 0.6628 0.9687; 0.4852 0.9121 0.9522; 0.6679 0.9989 0.2126; 0.8348 0.2361 0.2373; 0.6682 0.1633 0.4692; 0.8333 0.4170 0.4662; 0.6732 0.9997 0.7298; 0.8320 0.2532 0.7053; 0.6683 0.1813 0.9726; 0.8373 0.4172 0.9753; 0.6515 0.4926 0.1937; 0.8486 0.7567 0.2422; 0.6685 0.6634 0.4662; 0.8330 0.9168 0.4676; 0.6822 0.5086 0.7454; 0.8361 0.7521 0.7013; 0.6678 0.6706 0.9752; 0.8477 0.9077 0.9748"}}, "run_times": ["one route's r²SCAN+rVV10 relaxations and elastic bands in our DFT code, with starts and steps from PET-MAD (96 atoms): 986 s on 8 vCPUs (AMD EPYC 9755).", "a search for paths with PET-MAD, and its r²SCAN+rVV10 saddles in our DFT code, 2 runs (96 atoms): 2,378 to 5,703 s each on 16 vCPUs (Intel Xeon 6975P-C, Intel Xeon Platinum 8488C).", "r²SCAN+rVV10 single points in our DFT code, with a search for lower electronic states and Bader charges (96 atoms): 569 s on 8 vCPUs (AMD EPYC 9755).", "the phases, bands and saddle relaxed again in r²SCAN, in our DFT code, with steps from PET-MAD (96 atoms): 525 s on 8 vCPUs (AMD EPYC 9755).", "r²SCAN single points in our DFT code, with a search for lower electronic states (96 atoms): 94 s on 8 vCPUs (AMD EPYC 9755).", "the phases, bands and saddle relaxed again in PBEsol, in our DFT code, with steps from PET-MAD (96 atoms): 492 s on 8 vCPUs (AMD EPYC 9755).", "PBEsol single points in our DFT code, with a search for lower electronic states (96 atoms): 92 s on 8 vCPUs (AMD EPYC 9755).", "the phases, bands and saddle relaxed again in LDA, in our DFT code, with steps from PET-MAD (96 atoms): 349 s on 8 vCPUs (AMD EPYC 9755).", "LDA single points in our DFT code, with a search for lower electronic states (96 atoms): 87 s on 8 vCPUs (Intel Xeon 6975P-C).", "HSE06 single points in our DFT code, with a search for lower electronic states (96 atoms): 30 s on one H100.", "r²SCAN+rVV10 single points in our DFT code, with a search for lower electronic states and Berry phases (96 atoms): 211 s on 8 vCPUs (AMD EPYC 9755).", "r²SCAN single points in our DFT code, with a search for lower electronic states and Berry phases (96 atoms): 204 s on 8 vCPUs (AMD EPYC 9755).", "PBEsol single points in our DFT code, with a search for lower electronic states and Berry phases (96 atoms): 159 s on 8 vCPUs (AMD EPYC 9755).", "LDA single points in our DFT code, with a search for lower electronic states and Berry phases (96 atoms): 125 s on 8 vCPUs (AMD EPYC 9755)."]}